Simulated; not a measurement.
{"formula": "RbGaSbH", "space_group": "P3m1", "property": "effective masses", "method": {"name": "r²SCAN+rVV10 without spin–orbit coupling or phonons, as the bare bands' conductivity masses, averaged over each edge's carriers at 300 K", "program": "The DFT code and BoltzTraP2 26.3.1", "known_error": "In our tests against HSE06 with spin–orbit coupling, r²SCAN's mean masses were 8% off for the electrons of 12 semiconductors and 13% off for the holes of nine, which were mostly too light."}, "notes": ["A carrier's mass is the harmonic mean over directions.", "The distance to the next band is the least at one k-point, among the states within 0.1 eV of the edge.", "Spin–orbit coupling on its heavy atoms can change the masses markedly.", "Spin–orbit coupling splits a degenerate valence top, and can make the holes' density-of-states mass lighter.", "The remaining notes are on the crystal's structure and ground state.", "Without spin–orbit coupling, a narrow gap in r²SCAN+rVV10 of a compound of Sb, Te, Hg or Tl can be too wide as well as too narrow.", "With spin–orbit coupling a gap in r²SCAN+rVV10 is usually too narrow, so it needn't be nearer the real one than the gap without."], "structure": {"cell": {"a": 4.378, "c": 6.194}, "sites": [["Rb", "1a", 0, 0, 0], ["Ga", "1b", "1/3", "2/3", 0.4144], ["Sb", "1c", "2/3", "1/3", 0.5585], ["H", "1b", "1/3", "2/3", 0.1522]], "relaxed_in": "r²SCAN+rVV10", "starting_structure": "a calculated one from the Alexandria database"}, "values": {"electron_mass_mₑ": 0.088, "electron_masses_by_direction_mₑ": {"in the ab plane": 0.062, "along c": 0.64}, "electron_density_of_states_mass_mₑ": 0.13, "effective_density_of_conduction_states_at_300_K_per_cm3": 1.1e+18, "conduction_bottom_at": "A", "distance_to_the_next_conduction_band_eV": 2.35, "hole_mass_mₑ": 0.4, "hole_masses_by_direction_mₑ": {"in the ab plane": 0.27, "along c": 12}, "hole_density_of_states_mass_mₑ": 1.3, "effective_density_of_valence_states_at_300_K_per_cm3": 3.6e+19, "valence_top_at": "A", "distance_to_the_next_valence_band_eV": 0.0}, "ground_state": {"method": "r²SCAN+rVV10", "program": "dft", "energy_above_hull_meV_per_atom": 0, "magnetic_order": "none"}, "notes_on_the_results": {"notes": ["Two bands meet at the valence top, to within 5 meV."]}, "run_times": {"this_property": ["r²SCAN+rVV10 single point with band energies, 6 runs (4 atoms, 108 k-points): from 4 s (bands at 80 k-points) to 13 s (bands at 320 k-points) on 4 vCPUs, summing to 51 s.", "BoltzTraP2, band interpolation and Boltzmann transport (4 atoms, 4 bands, 427 irreducible k-points): 40 s on 4 vCPUs (Intel Xeon).", "Together these used 6.1 vCPU-minutes."]}}